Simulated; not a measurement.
{"formula": "Au2Bi", "space_group": "Fd-3m", "property": "Bader charges", "method": {"name": "r²SCAN, with Bader's analysis of the density", "program": "our DFT code", "known_error": "In our tests on over 100 crystals, our DFT code's and VASP's mean charges of an element differed by 0.01 e in the median, and by about 0.3 e at most, in perchlorates, where our DFT code's match a calculation with all the electrons."}, "notes": ["A Bader charge is not an oxidation state: in a salt it's usually smaller, and in an alloy it also counts how the atoms share the space.", "Our own script averages the atoms' charges, and gives any maximum of the density on a bond between two like atoms of a non-metal or metalloid to those atoms.", "Electrons between the atoms, as in an electride, count as an atom's unless the density has a maximum there.", "The values leave out spin–orbit coupling."], "structure": {"origin_choice": 2, "cell": {"a": 8.026}, "sites": [["Au", "16c", 0, 0, 0], ["Bi", "8b", 0.375, 0.375, 0.375]], "relaxed_in": "r²SCAN", "starting_structure": "a measured one from the Crystallography Open Database"}, "values": {"mean_charges_e": {"Au": -0.28, "Bi": 0.56}, "mean_basin_volumes_Å3": {"Au": 20.1, "Bi": 24.3}}, "ground_state": {"method": "r²SCAN", "program": "our DFT code", "energy_above_hull_meV_per_atom": 27, "magnetic_order": "none"}, "run_times": {"this_property": ["Our DFT code, r²SCAN single point with Bader charges (6 atoms, 9×9×9 k-mesh): 8 s on 4 vCPUs (AMD EPYC)."]}}